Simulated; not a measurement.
{"guest": "Al", "face": "CsCl-type RuSi(110)", "about": "Al in place of Ru, from the face inwards. That bears on whether it gathers at the face of a growing film of RuSi, or is buried in it. The face was cut from the crystal with a = 2.93 Å, with Ru and Si outermost.", "method": "Plane-wave PAW DFT in VASP 6.6.1, with its usual datasets at 450 eV. rev-vdW-DF2 made the structures, from the proposals of the learned potential PET-MAD. RPBE, BEEF-vdW and r²SCAN+rVV10 are single points on those, with all lengths scaled to each one's own lattice. The face is an ideal one, in a small cell with no other defect, and energies are electronic unless they say otherwise. The slab is Ru36Si36, 10.4 Å thick with its lowest 24 atoms held, in a cell of 0.73 nm² by 23.9 Å. Its k-mesh is 3×3 for structures and 4×4 shifted for energies, which are extrapolated from a Gaussian smearing of 0.2 eV, and have a dipole correction. The slab's runs have no spin, and each state was tested for a magnet from one start in rev-vdW-DF2. Against rev-vdW-DF2's, lengths are +0.6% in RPBE, +0.3% in BEEF-vdW, -0.6% in r²SCAN+rVV10. The guest is counted from solid Al, and the atom that it replaces from solid Ru, which needn't be in equilibrium with this compound.", "search": "One Ru atom was replaced in each of 3 of its planes. At each site, PET-MAD relaxed 32 starts up to 1.5 Å off the site, and DFT the lowest one or two that stayed within 2.4 Å of it and left the other atoms on theirs. Any structure in which whole planes of the film had slid was set aside, even if lower, since these values are for the unfaulted film. The guest may be lower between the atoms, on top of the face, or where a neighbour has filled the site, none of which is sought here, and nor is any barrier.", "known_errors": ["Our check against measurements, mostly quoted ones, had only lone atoms in pure metals, with no halogen and only two on a lattice site. It added the interstitials' zero-point energies. For the deepest H's energy against the enthalpy of solution in the bulk, in 14 cases (H), rev-vdW-DF2 was off by a mean 0.11 eV (24% of their mean size), and by 21% in the changes between them, which met our mark. The first figure is 42% in RPBE, 52% in BEEF-vdW and 23% in r²SCAN+rVV10. For the face's state against the deepest, beside the enthalpy of segregation, in 15 cases (C, S, Si and H), rev-vdW-DF2 was off by a mean 0.29 eV (23% of their mean size), and by 56% in the changes between them, which missed our mark. The first figure is 25% in RPBE, 25% in BEEF-vdW and 30% in r²SCAN+rVV10. Those on a lattice site were off by 0.70 eV (50%) and 0.75 eV (79%), against measurements that we had marked beforehand as weak.", "In random samples, the differences between a case's states and tops moved by a mean 0.01 eV (1% of their mean size) and at most 0.10 eV, in 174 cases, with two more k-points each way in rev-vdW-DF2. Lone atoms' formation energies then moved by a mean 0.01 eV (1% of their mean size) and at most 0.14 eV, in 171 cases. The Bader charges' grid wasn't tested.", "Our DFT code, a second code with its own datasets, differed on the energies between states and tops by a mean 0.02 eV (1% of their mean size) and at most 0.14 eV, in 122 cases, and in r²SCAN+rVV10 by a mean 0.02 eV (1% of their mean size) and at most 0.15 eV, in 122 cases. It didn't repeat the formation energies.", "On lattice sites, a larger slab moved those differences in rev-vdW-DF2 by a mean 0.11 eV (13% of their mean size) and at most 0.53 eV, in 18 cases, and the formation energies by a mean 0.09 eV (5% of their mean size) and at most 0.59 eV, in 20 cases.", "Between the atoms, a larger slab moved those differences in rev-vdW-DF2 by a mean 0.08 eV (4% of their mean size) and at most 0.37 eV, in 9 cases, and the formation energies by a mean 0.05 eV (4% of their mean size) and at most 0.20 eV, in 9 cases.", "With three times the starts, on the same potential, 1 of 119 states and 1 of 15 tops were new or over 0.05 eV lower."], "sites": [{"site_under_the_outermost_atoms_Å": 0.2, "the_guest_lies": "in the site", "formation_energy_eV": {"rev-vdW-DF2": 0.82, "RPBE": 0.95, "BEEF-vdW": 1.03, "r²SCAN+rVV10": 1.05, "range": "0.23 eV, 24% of their mean size", "signs": "agree"}, "energy_over_that_at_4.2_Å_eV": {"rev-vdW-DF2": -1.47, "RPBE": -1.31, "BEEF-vdW": -1.32, "r²SCAN+rVV10": -1.53, "range": "0.22 eV, 16% of their mean size", "signs": "agree"}, "in_rev-vdW-DF2": {"move_off_the_site_Å": 0.24, "height_over_the_clean_face's_outermost_atoms_Å": 0.07, "nearest_neighbours_Å": {"Ru": [2.67, 2.68, 2.99, 2.99], "Si": [2.68, 2.68, 2.73, 2.73, 2.73, 2.74]}, "bader_charge_e": 1.45, "largest_move_of_a_film_atom_Å": 0.27, "it_and_its_neighbours_Å": "Al 0.00 0.00 0.07; Ru -0.92 2.50 -0.14; Ru 0.92 -2.50 -0.14; Si -1.52 -2.20 0.06; Si 1.52 2.21 0.07; Si 2.63 -0.75 0.02; Si 0.50 -1.41 -2.21; Si -0.50 1.41 -2.21; Si -2.63 0.75 0.03; Ru 1.86 0.65 -2.18; Ru -1.86 -0.66 -2.18"}}, {"site_under_the_outermost_atoms_Å": 2.2, "the_guest_lies": "in the site", "formation_energy_eV": {"rev-vdW-DF2": 1.52, "RPBE": 1.56, "BEEF-vdW": 1.63, "r²SCAN+rVV10": 1.79, "range": "0.27 eV, 17% of their mean size", "signs": "agree"}, "energy_over_that_at_4.2_Å_eV": {"rev-vdW-DF2": -0.76, "RPBE": -0.71, "BEEF-vdW": -0.72, "r²SCAN+rVV10": -0.79, "range": "0.08 eV, 11% of their mean size", "signs": "agree"}, "in_rev-vdW-DF2": {"move_off_the_site_Å": 0.19, "height_over_the_clean_face's_outermost_atoms_Å": -2.02, "nearest_neighbours_Å": {"Ru": [2.56, 2.57, 2.89, 2.89, 2.97, 2.97], "Si": [2.61, 2.61, 2.63, 2.63, 2.69, 2.69, 2.86, 2.86]}, "bader_charge_e": 1.85, "largest_move_of_a_film_atom_Å": 0.37, "it_and_its_neighbours_Å": "Al 0.00 0.00 -2.02; Ru -1.74 -0.63 -0.24; Ru 1.74 0.63 -0.24; Si 1.47 2.15 -2.12; Si -1.47 -2.15 -2.12; Si 2.53 -0.73 -2.11; Si -2.53 0.73 -2.11; Si 0.50 -1.40 -4.25; Si -0.50 1.40 -4.25; Si 0.59 -1.63 0.26; Si -0.59 1.63 0.26; Ru -0.98 2.72 -2.20; Ru 0.98 -2.72 -2.20; Ru 1.90 0.67 -4.20; Ru -1.90 -0.67 -4.20"}}, {"site_under_the_outermost_atoms_Å": 4.2, "the_guest_lies": "in the site", "formation_energy_eV": {"rev-vdW-DF2": 2.29, "RPBE": 2.26, "BEEF-vdW": 2.35, "r²SCAN+rVV10": 2.58, "range": "0.32 eV, 14% of their mean size", "signs": "agree"}, "in_rev-vdW-DF2": {"move_off_the_site_Å": 0.08, "height_over_the_clean_face's_outermost_atoms_Å": -4.16, "nearest_neighbours_Å": {"Si": [2.6, 2.6, 2.62, 2.62, 2.65, 2.65, 2.66, 2.66], "Ru": [2.74, 2.74, 2.89, 2.89, 2.93, 2.93]}, "bader_charge_e": 1.88, "largest_move_of_a_film_atom_Å": 0.13, "it_and_its_neighbours_Å": "Al 0.00 0.00 -4.16; Si -1.49 -2.13 -4.21; Si 1.49 2.13 -4.21; Si 2.52 -0.72 -4.21; Si -2.52 0.72 -4.21; Si 0.50 -1.41 -6.34; Si -0.50 1.41 -6.34; Si 0.51 -1.44 -1.99; Si -0.51 1.44 -1.99; Ru -1.86 -0.66 -2.27; Ru 1.86 0.66 -2.27; Ru 0.97 -2.72 -4.24; Ru -0.97 2.73 -4.24; Ru 1.91 0.68 -6.27; Ru -1.91 -0.68 -6.27"}}], "run_times": ["rev-vdW-DF2 single points on a crystal at several volumes in VASP, 3 runs (1 to 2 atoms): 364 to 370 s each on 16 vCPUs (AMD EPYC).", "RPBE single points on a crystal at several volumes in VASP, 3 runs (1 to 2 atoms): 19 to 45 s each on 16 vCPUs (AMD EPYC).", "BEEF-vdW single points on a crystal at several volumes in VASP, 3 runs (1 to 2 atoms): 347 to 431 s each on 16 vCPUs (AMD EPYC).", "r²SCAN+rVV10 single points on a crystal at several volumes in VASP, 3 runs (1 to 2 atoms): 89 to 132 s each on 16 vCPUs (AMD EPYC).", "a search with the learned potential PET-MAD, 4 runs (72 atoms): 38 to 60 s each on 16 vCPUs (AMD EPYC, Intel Xeon).", "rev-vdW-DF2 relaxation of a slab in VASP, with the learned potential PET-MAD choosing the steps, 5 runs (72 atoms): 787 to 1,193 s each on 16 vCPUs (AMD EPYC, Intel Xeon).", "rev-vdW-DF2 single point on a slab in VASP, with Bader's charges by critic2, 4 runs (72 atoms): 657 to 897 s each on 16 vCPUs (AMD EPYC, Intel Xeon).", "RPBE, BEEF-vdW and r²SCAN+rVV10 single points on a slab in VASP, 4 runs (72 atoms): 2,522 to 3,605 s each on 16 vCPUs (AMD EPYC).", "rev-vdW-DF2 test for spin in VASP, 4 runs (72 atoms): 1,385 to 6,907 s each on 16 vCPUs (AMD EPYC)."]}